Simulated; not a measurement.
{"formula": "Ca(HSeO3)2·H2O", "space_group": "P-1", "property": "phonon spectrum", "method": {"name": "harmonic phonons by finite displacements in r²SCAN", "program": "The DFT code for the forces and phonopy 4.13 for the interpolation, with our own scripts for the force constants and sums", "known_error": "In our tests of r²SCAN on insulators without moments, the highest optical frequency at Γ, without any longitudinal shift, was typically 1.3% from the measured one (91 crystals) and the entropy at 298 K 1.2% (62), with nine in ten within about 6 and 4%, but one soft polar mode was 30% too low."}, "notes": ["The force constants are from frozen waves at 8 distinct wavevectors, on a superlattice that is at least 13 Å across.", "The LO–TO splitting is from Born charges and ε∞ found by perturbation theory with r²SCAN.", "The optical frequencies at Γ are without the shift of the longitudinal modes.", "The sums over the modes are given whether or not the crystal survives to each temperature, and leave out anharmonicity and thermal expansion.", "An instability between the calculated wavevectors could be missed, as could a weak one to a uniform strain.", "The Debye temperature is that of a Debye spectrum with the same mean frequency, and can lie far from the usual one, which rests on the sound waves.", "The dispersion's lines are in the reciprocal axes of the conventional cell, and run from Γ up to the wave that doubles the primitive cell. A point with * is interpolated, which is least sure for the lowest branches, and can make a real mode imaginary. At ζ = 0 the longitudinal modes have their shift for that direction.", "Wavevectors q are in the reciprocal axes of the conventional cell.", "The remaining notes are on the crystal's structure and ground state.", "The gap in r²SCAN is typically 20 to 30% too narrow, by our tests."], "values": {"has_imaginary_modes": false, "highest_frequency_cm-1": 3493, "optical_frequencies_at_gamma_cm-1": [72, 77, 83, 91, 95, 99, 102, 112, 118, 126, 131, 139, 146, 152, 153, 168, 170, 170, 181, 182, 190, 203, 206, 210, 216, 221, 225, 243, 253, 258, 287, 291, 306, 328, 333, 358, 366, 389, 405, 421, 424, 435, 437, 460, 467, 589, 605, 617, 621, 635, 644, 676, 690, 734, 737, 762, 775, 786, 795, 812, 826, 853, 854, 865, 881, 1124, 1130, 1211, 1246, 1329, 1338, 1694, 1696, 2450, 2472, 2950, 2998, 3369, 3372, 3467, 3473], "highest_longitudinal_frequency_at_gamma_cm-1": 3493, "frequencies_at_zone_boundary_cm-1": {"q = (1/2, 0, 0)": [34, 41, 60, 66, 67, 78, 85, 86, 99, 108, 118, 126, 132, 136, 137, 142, 147, 151, 167, 173, 174, 178, 186, 195, 198, 210, 212, 220, 233, 238, 245, 245, 249, 292, 299, 304, 329, 331, 358, 368, 396, 402, 426, 427, 437, 437, 472, 474, 583, 610, 613, 628, 635, 661, 678, 689, 738, 739, 764, 779, 785, 795, 812, 832, 852, 860, 873, 887, 1124, 1130, 1211, 1246, 1333, 1337, 1696, 1698, 2453, 2464, 2950, 3006, 3375, 3386, 3470, 3470], "q = (0, 0, 1/2)": [42, 50, 52, 62, 78, 85, 91, 98, 100, 107, 117, 120, 121, 137, 142, 146, 149, 157, 163, 168, 169, 173, 189, 190, 194, 211, 212, 223, 229, 231, 244, 245, 265, 292, 297, 318, 334, 349, 355, 376, 397, 397, 424, 427, 434, 438, 466, 472, 591, 604, 622, 631, 640, 648, 675, 689, 730, 744, 762, 775, 792, 800, 805, 830, 858, 860, 865, 878, 1127, 1131, 1214, 1245, 1334, 1335, 1693, 1696, 2494, 2502, 2951, 3001, 3372, 3372, 3466, 3475], "q = (1/2, 0, 1/2)": [50, 62, 67, 70, 76, 88, 88, 93, 106, 114, 115, 123, 126, 133, 136, 142, 149, 150, 161, 163, 176, 176, 189, 191, 195, 215, 216, 228, 228, 237, 239, 248, 265, 293, 299, 311, 331, 337, 354, 373, 392, 400, 428, 428, 432, 441, 471, 477, 586, 608, 620, 625, 631, 662, 676, 688, 731, 744, 765, 777, 789, 799, 807, 836, 850, 861, 865, 883, 1125, 1131, 1214, 1244, 1334, 1335, 1695, 1695, 2468, 2482, 2951, 3001, 3373, 3383, 3469, 3470], "q = (0, 1/2, 0)": [54, 57, 62, 66, 68, 74, 88, 97, 100, 103, 107, 109, 129, 135, 136, 139, 153, 159, 165, 172, 178, 179, 193, 194, 198, 200, 217, 217, 225, 237, 239, 249, 261, 286, 297, 299, 327, 333, 362, 371, 393, 395, 428, 428, 428, 440, 469, 472, 597, 606, 616, 628, 636, 639, 676, 691, 733, 755, 764, 781, 803, 803, 818, 842, 852, 865, 869, 878, 1128, 1130, 1214, 1245, 1333, 1334, 1694, 1696, 2456, 2469, 2950, 3031, 3372, 3374, 3466, 3492], "q = (1/2, 1/2, 0)": [54, 56, 63, 68, 72, 78, 91, 96, 101, 105, 111, 122, 126, 136, 141, 142, 146, 162, 163, 174, 175, 178, 189, 195, 201, 215, 216, 223, 228, 236, 238, 240, 257, 287, 294, 298, 325, 331, 365, 367, 392, 402, 423, 426, 432, 444, 475, 480, 592, 611, 613, 631, 637, 641, 676, 691, 733, 755, 765, 781, 798, 805, 815, 826, 856, 857, 867, 885, 1125, 1129, 1212, 1246, 1333, 1335, 1694, 1696, 2455, 2459, 2950, 3021, 3370, 3388, 3471, 3475], "q = (0, 1/2, 1/2)": [56, 56, 67, 72, 82, 84, 94, 100, 101, 104, 118, 121, 126, 127, 135, 142, 157, 157, 158, 165, 170, 180, 188, 194, 201, 207, 210, 216, 226, 228, 247, 257, 259, 295, 303, 312, 335, 337, 361, 366, 388, 393, 425, 431, 432, 437, 466, 469, 594, 608, 617, 622, 636, 639, 675, 689, 729, 759, 764, 775, 807, 809, 817, 818, 862, 863, 866, 884, 1128, 1131, 1216, 1244, 1331, 1335, 1694, 1696, 2461, 2519, 2951, 3015, 3370, 3372, 3466, 3482], "q = (1/2, 1/2, 1/2)": [56, 62, 71, 74, 78, 91, 93, 104, 105, 108, 111, 121, 132, 134, 137, 141, 152, 153, 161, 162, 169, 184, 188, 195, 203, 212, 216, 217, 228, 231, 244, 253, 253, 295, 298, 309, 333, 336, 363, 367, 393, 395, 425, 430, 433, 439, 472, 476, 587, 610, 617, 619, 640, 642, 674, 689, 730, 756, 766, 776, 806, 808, 814, 819, 850, 862, 866, 884, 1125, 1130, 1216, 1244, 1333, 1335, 1694, 1697, 2463, 2484, 2951, 3014, 3370, 3385, 3471, 3473]}, "dispersion_cm-1": {"(ζ, 0, 0)": {"ζ = 0": [0, 0, 0, 72, 78, 83, 91, 96, 99, 102, 112, 118, 126, 131, 139, 146, 152, 153, 168, 170, 171, 181, 182, 190, 204, 206, 211, 216, 221, 232, 243, 258, 265, 288, 306, 307, 330, 333, 359, 369, 392, 405, 421, 429, 435, 440, 467, 469, 589, 605, 617, 624, 635, 661, 678, 690, 737, 738, 761, 776, 786, 795, 812, 834, 853, 862, 881, 881, 1125, 1130, 1211, 1245, 1333, 1338, 1697, 1698, 2454, 2472, 2950, 3007, 3372, 3384, 3467, 3475], "ζ = 1/4*": [21, 28, 48, 65, 75, 84, 90, 91, 98, 104, 112, 118, 129, 136, 139, 143, 147, 153, 168, 169, 177, 181, 186, 192, 197, 209, 213, 217, 226, 236, 241, 251, 262, 290, 301, 306, 329, 332, 358, 369, 394, 404, 421, 433, 434, 437, 470, 472, 586, 608, 615, 626, 635, 661, 678, 689, 738, 738, 763, 777, 785, 795, 812, 833, 852, 861, 876, 885, 1124, 1130, 1211, 1246, 1333, 1337, 1696, 1698, 2453, 2468, 2950, 3006, 3374, 3385, 3467, 3473], "ζ = 1/2": [34, 41, 60, 66, 67, 78, 85, 86, 99, 108, 118, 126, 132, 136, 137, 142, 147, 151, 167, 173, 174, 178, 186, 195, 198, 210, 212, 220, 233, 238, 245, 245, 249, 292, 299, 304, 329, 331, 358, 368, 396, 402, 426, 427, 437, 437, 472, 474, 583, 610, 613, 628, 635, 661, 678, 689, 738, 739, 764, 779, 785, 795, 812, 832, 852, 860, 873, 887, 1124, 1130, 1211, 1246, 1333, 1337, 1696, 1698, 2453, 2464, 2950, 3006, 3375, 3386, 3470, 3470]}, "(0, ζ, 0)": {"ζ = 0": [0, 0, 0, 72, 77, 83, 91, 95, 100, 102, 112, 118, 126, 131, 139, 146, 152, 153, 168, 170, 170, 181, 184, 190, 205, 206, 210, 216, 221, 243, 243, 258, 265, 288, 305, 306, 330, 333, 359, 366, 389, 405, 421, 435, 436, 440, 464, 467, 592, 605, 617, 626, 635, 644, 676, 690, 737, 746, 761, 783, 795, 812, 817, 837, 853, 864, 870, 881, 1130, 1131, 1213, 1245, 1329, 1338, 1694, 1697, 2452, 2472, 2950, 3033, 3372, 3373, 3467, 3493], "ζ = 1/4*": [28, 33, 54, 71, 73, 84, 87, 94, 97, 103, 110, 116, 124, 132, 136, 146, 149, 157, 162, 174, 174, 183, 189, 194, 199, 205, 211, 218, 227, 233, 245, 254, 262, 288, 300, 303, 328, 334, 360, 369, 389, 401, 423, 430, 434, 440, 466, 471, 595, 605, 620, 624, 635, 643, 676, 690, 735, 750, 763, 782, 799, 809, 817, 840, 853, 866, 868, 880, 1129, 1130, 1213, 1245, 1330, 1337, 1694, 1696, 2454, 2471, 2950, 3032, 3372, 3374, 3466, 3493], "ζ = 1/2": [54, 57, 62, 66, 68, 74, 88, 97, 100, 103, 107, 109, 129, 135, 136, 139, 153, 159, 165, 172, 178, 179, 193, 194, 198, 200, 217, 217, 225, 237, 239, 249, 261, 286, 297, 299, 327, 333, 362, 371, 393, 395, 428, 428, 428, 440, 469, 472, 597, 606, 616, 628, 636, 639, 676, 691, 733, 755, 764, 781, 803, 803, 818, 842, 852, 865, 869, 878, 1128, 1130, 1214, 1245, 1333, 1334, 1694, 1696, 2456, 2469, 2950, 3031, 3372, 3374, 3466, 3492]}, "(0, 0, ζ)": {"ζ = 0": [0, 0, 0, 72, 77, 83, 91, 97, 100, 102, 112, 118, 126, 131, 139, 146, 152, 153, 168, 170, 173, 181, 185, 190, 206, 207, 216, 221, 223, 229, 243, 253, 258, 291, 306, 309, 333, 359, 359, 371, 389, 405, 421, 426, 435, 437, 467, 472, 592, 605, 617, 635, 640, 645, 677, 690, 736, 737, 761, 776, 793, 795, 812, 831, 853, 859, 867, 881, 1124, 1130, 1214, 1245, 1332, 1338, 1694, 1697, 2472, 2512, 2950, 3002, 3372, 3373, 3467, 3476], "ζ = 1/4*": [21, 28, 52, 69, 75, 84, 88, 96, 102, 102, 117, 119, 123, 134, 136, 147, 152, 156, 165, 169, 171, 181, 185, 193, 198, 208, 214, 223, 226, 232, 237, 252, 262, 292, 301, 315, 333, 354, 357, 373, 391, 402, 423, 425, 435, 437, 467, 472, 591, 605, 620, 634, 641, 647, 676, 690, 732, 742, 762, 776, 793, 797, 809, 831, 855, 860, 866, 880, 1126, 1131, 1214, 1245, 1333, 1337, 1694, 1696, 2480, 2509, 2950, 3002, 3372, 3373, 3467, 3475], "ζ = 1/2": [42, 50, 52, 62, 78, 85, 91, 98, 100, 107, 117, 120, 121, 137, 142, 146, 149, 157, 163, 168, 169, 173, 189, 190, 194, 211, 212, 223, 229, 231, 244, 245, 265, 292, 297, 318, 334, 349, 355, 376, 397, 397, 424, 427, 434, 438, 466, 472, 591, 604, 622, 631, 640, 648, 675, 689, 730, 744, 762, 775, 792, 800, 805, 830, 858, 860, 865, 878, 1127, 1131, 1214, 1245, 1334, 1335, 1693, 1696, 2494, 2502, 2951, 3001, 3372, 3372, 3466, 3475]}}, "density_of_states": {"bin_width_cm-1": 200, "percent_of_modes": [29, 21, 9, 14, 8, 2, 5, 0, 2, 0, 0, 0, 2, 0, 1, 1, 2, 2]}, "mean_frequency_cm-1": 725, "mean_frequency_by_element_cm-1": {"Ca": 208, "H": 1632, "Se": 245, "O": 418}, "debye_temperature_of_the_mean_frequency_K": 1392, "widest_gap_cm-1": 751, "branch_groups": [{"branches": 33, "range_cm-1": [0, 271], "kinetic_energy_percent": {"O": 55, "Se": 26, "Ca": 17}}, {"branches": 3, "range_cm-1": [286, 318], "kinetic_energy_percent": {"O": 82}}, {"branches": 4, "range_cm-1": [325, 376], "kinetic_energy_percent": {"O": 87}}, {"branches": 2, "range_cm-1": [388, 405], "kinetic_energy_percent": {"O": 89}}, {"branches": 4, "range_cm-1": [419, 446], "kinetic_energy_percent": {"O": 84}}, {"branches": 2, "range_cm-1": [460, 483], "kinetic_energy_percent": {"O": 78, "Se": 18}}, {"branches": 1, "range_cm-1": [583, 597], "kinetic_energy_percent": {"H": 90}}, {"branches": 5, "range_cm-1": [604, 664], "kinetic_energy_percent": {"O": 64, "H": 22, "Se": 13}}, {"branches": 1, "range_cm-1": [674, 680], "kinetic_energy_percent": {"H": 94}}, {"branches": 1, "range_cm-1": [688, 691], "kinetic_energy_percent": {"H": 94}}, {"branches": 3, "range_cm-1": [729, 766], "kinetic_energy_percent": {"O": 52, "H": 37, "Se": 12}}, {"branches": 5, "range_cm-1": [775, 842], "kinetic_energy_percent": {"O": 67, "H": 21, "Se": 12}}, {"branches": 4, "range_cm-1": [849, 891], "kinetic_energy_percent": {"O": 52, "H": 42}}, {"branches": 2, "range_cm-1": [1124, 1131], "kinetic_energy_percent": {"H": 97}}, {"branches": 1, "range_cm-1": [1211, 1216], "kinetic_energy_percent": {"H": 94}}, {"branches": 1, "range_cm-1": [1244, 1246], "kinetic_energy_percent": {"H": 94}}, {"branches": 2, "range_cm-1": [1329, 1338], "kinetic_energy_percent": {"H": 94}}, {"branches": 2, "range_cm-1": [1693, 1699], "kinetic_energy_percent": {"H": 94}}, {"branches": 2, "range_cm-1": [2450, 2534], "kinetic_energy_percent": {"H": 93}}, {"branches": 1, "range_cm-1": [2949, 2952], "kinetic_energy_percent": {"H": 93}}, {"branches": 1, "range_cm-1": [2998, 3041], "kinetic_energy_percent": {"H": 93}}, {"branches": 2, "range_cm-1": [3368, 3391], "kinetic_energy_percent": {"H": 94}}, {"branches": 2, "range_cm-1": [3466, 3493], "kinetic_energy_percent": {"H": 94}}], "zero_point_energy_meV_per_atom": 134.9, "vibrational_free_energy_meV_per_atom": {"50 K": 135, "100 K": 133, "200 K": 124, "298 K": 109, "600 K": 34, "1000 K": -112}, "vibrational_entropy_J_per_K_mol_atoms": {"50 K": 1.6, "100 K": 5.2, "200 K": 11.9, "298 K": 17.4, "600 K": 29.6, "1000 K": 40.2}, "isochoric_heat_capacity_J_per_K_mol_atoms": {"50 K": 3.2, "100 K": 7.3, "200 K": 12.2, "298 K": 15.2, "600 K": 19.6, "1000 K": 21.8}, "isochoric_specific_heat_at_298_K_J_per_g_K": 0.675, "mean_on_site_force_constant_N_per_m": {"Ca": 116, "H": 224, "Se": 563, "O": 313}, "rms_displacement_along_one_axis_at_298_K_Å": {"Ca": 0.098, "H": 0.178, "Se": 0.105, "O": 0.132}, "rms_displacement_along_one_axis_at_0_K_Å": {"Ca": 0.049, "H": 0.134, "Se": 0.043, "O": 0.069}, "rms_displacement_by_axis_at_298_K_Å": {"Ca": {"a": 0.098, "b": 0.091, "c": 0.103}, "H": {"a": 0.185, "b": 0.174, "c": 0.178}, "Se": {"a": 0.112, "b": 0.1, "c": 0.102}, "O": {"a": 0.138, "b": 0.129, "c": 0.128}}}, "structure": {"cell": {"a": 6.736, "b": 6.946, "c": 7.387, "alpha": 71.78, "beta": 89.44, "gamma": 88.43}, "sites": [["Ca", "2i", 0.1213, 0.2724, 0.4255], ["H", "2i", 0.0139, 0.0438, 0.1546], ["H", "2i", 0.2937, 0.7116, 0.0133], ["H", "2i", 0.3266, 0.9308, 0.8831], ["H", "2i", 0.4658, 0.7404, 0.763], ["Se", "2i", 0.1364, 0.3204, 0.9001], ["Se", "2i", 0.3438, 0.7529, 0.4617], ["O", "2i", 0.0938, 0.579, 0.1493], ["O", "2i", 0.1076, 0.1573, 0.1414], ["O", "2i", 0.1442, 0.1429, 0.7859], ["O", "2i", 0.1904, 0.9155, 0.5214], ["O", "2i", 0.2079, 0.5442, 0.543], ["O", "2i", 0.3953, 0.7989, 0.9346], ["O", "2i", 0.4731, 0.2894, 0.3549]], "relaxed_in": "r²SCAN", "starting_structure": "a calculated one from the Materials Project"}, "ground_state": {"method": "r²SCAN", "program": "dft", "energy_above_hull_meV_per_atom": 0, "magnetic_order": "none"}, "notes_on_the_results": {"notes": ["The zone's boundary is listed only where a wave doubles the cell. The softest mode there has 46% of its kinetic energy on Se, 36% on O and 17% on Ca, and moves the atoms mostly along c."]}, "run_times": {"this_property": ["r²SCAN single point, 379 runs: from 7 s (28 atoms, 4×4×4 k-mesh) to 85 s (56 atoms, 32 k-points) on 16 vCPUs, summing to 2.3 h.", "r²SCAN DFPT permittivity and Born charges with their ground state (28 atoms, 36 k-points, further k-points of its own for the field's response): 16 s on 16 vCPUs (AMD EPYC).", "phonopy, phonon spectrum and thermal properties from given force constants (28 atoms): 15 s on 4 vCPUs (AMD EPYC).", "phonopy, phonon density of states from given force constants (28 atoms): 6 s on 4 vCPUs (AMD EPYC).", "phonopy, phonon dispersion from given force constants (28 atoms): 2 s on 4 vCPUs (AMD EPYC).", "Together these used 37 vCPU-hours."]}}